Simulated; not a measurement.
{"formula": "Rb3In3RuO8", "space_group": "R-3m", "property": "relaxed structure and formation energy", "method": {"name": "r²SCAN", "program": "dft", "known_error": "On oxides and halides in our tests, it missed measured formation enthalpies by 0.07 eV per atom and volumes by 1% on average. Its competing phases and elements may have used any of our builds. Put on one zero, their energies agreed within 0.13 meV per atom in nine of ten, but about one magnetic run in fifty ended in another state."}, "notes": ["A learned potential took the relaxation's first steps, and DFT finished it. No distortion of lower symmetry was looked for, except any that an order of spins or orbitals brings, so the crystal may be unstable against one.", "The hull is built from a list of measured and predicted phases of these elements, in the same method. Most of those were relaxed by a learned potential and then loosely by DFT, which in a few left the potential's cell as it was.", "In our tests the cohesive energies of 22 transition metals missed by 0.4 eV per atom on average, and a compound carries its elements' errors in proportion.", "A label such as O1 counts that element's sites, in the structure's order.", "The formation energy is relative to bcc Rb, tetragonal In, hcp Ru and O₂ molecules.", "Our list of phases has no other structure of this formula, so none was compared.", "Its gap is called direct or indirect in the zone of the magnetic cell, which is twice as large as the crystal's primitive cell and folds its bands.", "The calculation leaves out spin–orbit coupling, which is strong on Ru, and can change or remove the moments, and with them the order and any gap.", "r²SCAN can choose the wrong magnetic order, or give one to a crystal that really has none."], "caution": "Some of these results are doubtful; see the notes after them.", "values": {"formation_energy_eV_per_atom": -1.631, "energy_above_hull_meV_per_atom": 25, "cohesive_energy_eV_per_atom": 4.2, "band_gap_eV": 0.54, "gap_is_direct": false, "least_direct_gap_eV": 0.58, "density_g_per_cm3": 5.76, "volume_Å3_per_atom": 15.95, "magnetic_order": "antiferromagnetic", "kind_of_order_is_decided_in_this_method": false, "net_moment_μB_per_formula_unit": 0.0, "dimensions_of_bonding": 3, "is_polar": false, "nearest_neighbours_Å": {"Ru–O": 2.05, "In–O": 2.19, "Rb–O": 2.84}, "neighbours": {"Rb": "6 O at 2.84 Å", "In": "6 O (2 at 2.19 and 4 at 2.22 Å) [InO₆ octahedron, angles 76 to 104°]", "Ru": "6 O at 2.05 Å [RuO₆ octahedron, angles 84 to 96°]", "O1": "3 In at 2.19 Å and 3 Rb at 2.84 Å", "O2": "1 Ru at 2.05 Å, 2 In at 2.22 Å and 2 Rb at 2.84 Å"}, "shortest_distances_of_other_pairs_Å": {"Rb–Rb": 3.27, "In–In": 3.27, "In–Ru": 3.27, "Rb–In": 3.74, "Rb–Ru": 3.74}, "lowest_mixture_of_other_formulas": [{"formula": "RbIn3O5", "space_group": "Pnma", "share_of_atoms": 0.4, "formation_energy_eV_per_atom": -1.804, "structure_is_from": "the Materials Project"}, {"formula": "Rb3Ru2O6", "space_group": "R3", "share_of_atoms": 0.326, "formation_energy_eV_per_atom": -1.443, "structure_is_by_analogy": true}, {"formula": "RbInO2", "space_group": "R-3m", "share_of_atoms": 0.267, "formation_energy_eV_per_atom": -1.737, "structure_is_by_analogy": true}, {"formula": "Ru", "share_of_atoms": 0.007}], "energy_above_that_mixture_meV_per_atom": 25}, "structure": {"cell": {"a": 6.541, "c": 19.37}, "sites": [["Rb", "9d", 0.5, 0, 0.5], ["In", "9e", 0.5, 0, 0], ["Ru", "3a", 0, 0, 0], ["O", "6c", 0, 0, 0.2764], ["O", "18h", 0.155, 0.845, 0.0542]], "relaxed_in": "r²SCAN", "before_relaxation": {"source": "a calculated one from the Alexandria database", "space_group": "R-3m", "cell": {"a": 6.637, "c": 19.584}, "sites": [["Rb", "9d", 0.5, 0, 0.5], ["In", "9e", 0.5, 0, 0], ["Ru", "3a", 0, 0, 0], ["O", "6c", 0, 0, 0.2762], ["O", "18h", 0.1535, 0.8465, 0.0546]]}}, "notes_on_the_results": {"notes": ["The lowest orders that were compared lie within 1 meV per magnetic atom of each other, so in this method the crystal would order only below about 10 K, if at all, unless other pairs of spins couple more strongly.", "Through its 6 O, In shares edges with 4 In and 2 Ru. Through its 6 O, Ru shares edges with 6 In. That count leaves out Rb.", "The magnetic order is undecided, since the lowest states are too close to rank with confidence.", "The gap depends on the order: in r²SCAN and on the same k-points, another state, with a net moment of 2.0 μB per formula unit, has a gap that is 0.07 eV narrower.", "Without a U, the gap in r²SCAN of a compound with moments on an open d shell can be several times too narrow."]}, "run_times": {"relaxation_and_ground_state": ["The learned potential PET-MAD, first guess at the structure, which DFT may not use (15 atoms): 17 s on 4 vCPUs (AMD EPYC).", "r²SCAN single point, 5 runs (15 atoms): from 7 s (50 k-points, spin-polarised) to 26 s (128 k-points, spin-polarised, light settings) on 4 vCPUs, summing to 93 s.", "r²SCAN single point, 6 runs (spin-polarised): from 13 s (30 atoms, 49 k-points, light settings) to 64 s (30 atoms, 100 k-points) on 16 vCPUs (Intel Xeon), summing to 2.7 min.", "r²SCAN relaxation (15 atoms, 108 k-points, spin-polarised, 5 steps): 15 s on 16 vCPUs (Intel Xeon).", "r²SCAN single point with band energies, 2 runs (30 atoms, 100 k-points, spin-polarised): 42 s (bands at 14 k-points) and 1.7 min (bands at 79 k-points) on 16 vCPUs (Intel Xeon).", "Together these used 94 vCPU-minutes."]}}